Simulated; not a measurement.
{"formula": "SeO2", "space_group": "Pmc2_1", "property": "second-order optical susceptibility", "method": {"name": "r²SCAN perturbation theory to third order, for the electrons at low frequency with the ions held, on the structure from r²SCAN+rVV10", "program": "The DFT code, with our own scripts for the figures over directions", "known_error": "In our tests on 17 crystals with gaps over 1.5 eV in r²SCAN, a main entry was typically 15% from the one measured with infrared light and at worst 3 times it, in NaNO₂, and small entries were far rougher."}, "notes": ["The response has local fields but no excitons, and keeps r²SCAN's own gap, which is about 4.2 eV on its k-mesh, though a mesh can miss the band edges.", "d is half of χ⁽²⁾, in Voigt's notation with x, y and z along a, b and c. Symmetry, and Kleinman's at low frequency, gives the entries that aren't listed, and all change sign in the inverted crystal.", "A powder's d is Kurtz and Perry's root mean square over orientations, which ignores phase matching. The largest d is a size, without its sign.", "Miller's ratio is the powder's d over the cube of the mean linear susceptibility.", "The remaining notes are on the crystal's structure and ground state.", "A crystal with this formula and space group has been made, but this one began from another, predicted structure, and needn't have the same arrangement of atoms.", "The gap in r²SCAN+rVV10 is typically 20 to 30% too narrow, by our tests."], "caution": "The crystal's structure or ground state is in some doubt; see the notes after the results.", "values": {"powder_d_pm_per_V": 5.57, "largest_d_with_pump_and_harmonic_polarised_alike_pm_per_V": 8.69, "light_polarised_for_that_d": "at θ = 44° from z and φ = 0° from x", "d_pm_per_V": {"d33": -6.45, "d31": -6.04, "d32": -1.53}, "refractive_indices_for_light_polarised": {"along a": 2.165, "along b": 1.975, "along c": 1.83}, "miller_ratio_pm_per_V": 0.211}, "measured": ["Measured on SeO2 (P42/mbc): refractive index 1.76 (at 589 nm, in the basal plane).", "Measured on SeO2 (P42/mbc): refractive index 1.76 (at 589 nm)."], "structure": {"cell": {"a": 5.081, "b": 4.496, "c": 14.603}, "sites": [["Se", "2a", 0, -0.0423, 0], ["Se", "2a", 0, 0.5254, 0.2521], ["Se", "2b", 0.5, 0.0875, 0.8103], ["Se", "2b", 0.5, 0.335, 0.0629], ["O", "2a", 0, 0.1737, 0.2781], ["O", "2a", 0, 0.3976, 0.52], ["O", "2b", 0.5, -0.0574, 0.9124], ["O", "2b", 0.5, 0.5252, 0.6658], ["O", "4c", 0.249, 0.0593, 0.0831], ["O", "4c", 0.2502, 0.6367, 0.3327]], "relaxed_in": "r²SCAN+rVV10", "starting_structure": "a calculated one from the Alexandria database"}, "ground_state": {"method": "r²SCAN+rVV10", "program": "dft", "energy_above_hull_meV_per_atom": 0, "magnetic_order": "none"}, "notes_on_the_results": {"notes": ["The remaining notes are on the crystal's structure and ground state.", "The crystal's relaxation moved far from the starting structure."]}, "run_times": {"this_property": ["r²SCAN DFPT Raman tensors and χ⁽²⁾ with their ground state (24 atoms, 24 k-points, 40-point k-mesh for the density and further k-points of its own for the field's response): 1.9 min on 16 vCPUs (Intel Xeon)."]}}